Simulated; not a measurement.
{"formula": "LaCu9Zn2", "space_group": "I4_1/amd", "property": "plasma frequency and Fermi velocity", "method": {"name": "r²SCAN", "program": "The DFT code and BoltzTraP2 26.3.1", "known_error": "In our tests on 28 metals, its plasma frequencies missed the measured ones by 13% in the median and were mostly too high, most of all in the magnets Fe and FeSn, at 1.7 and 2.6 times the measured."}, "notes": ["BoltzTraP2 interpolated the bands from 7469 irreducible k-points. The sums over the Fermi surface are at 300 K, without spin–orbit coupling. The plasma frequency is Drude's, unscreened. All electrons are taken to have one mean free path λ, which isn't calculated. Correlations that make electrons heavier are left out."], "caution": "The crystal's structure or ground state is in some doubt; see the notes after the results.", "structure": {"origin_choice": 2, "cell": {"a": 10.072, "c": 6.615}, "sites": [["La", "4a", 0, 0.75, 0.125], ["Cu", "4b", 0, 0.25, 0.375], ["Cu", "32i", 0.1239, 0.0411, 0.1852], ["Zn", "8d", 0, 0, 0.5]], "relaxed_in": "r²SCAN", "starting_structure": "a calculated one from the Alexandria database"}, "values": {"plasma_frequency_eV": 3.92, "rms_fermi_velocity_1e5_m_per_s": 4.26, "resistivity_times_mean_free_path_1e-16_ohm_m2": 15.0, "lowest_plasma_frequency_eV": 3.57, "highest_plasma_frequency_eV": 4.55, "resistivity_times_mean_free_path_along_best_axis_1e-16_ohm_m2": 11.9, "resistivity_times_mean_free_path_along_worst_axis_1e-16_ohm_m2": 17.3}, "ground_state": {"method": "r²SCAN", "program": "dft", "energy_above_hull_meV_per_atom": 23, "magnetic_order": "none"}, "notes_on_the_results": {"notes": ["The plasma frequency is 3.57 eV in the ab plane and 4.55 along c, with a root mean square of 3.92. On their own k-mesh, these sums have 0.45 states per eV and atom at the Fermi level.", "The resistivity times λ is 17.3 × 10⁻¹⁶ Ω m² in the ab plane and 11.9 along c, with a harmonic mean of 15.0.", "The remaining notes are on the crystal's structure and ground state.", "Learned potentials relaxed some other structures of this formula and put them higher, and DFT didn't calculate them, so one may still be lower."]}, "run_times": {"this_property": ["r²SCAN single point with band energies, 41 runs (24 atoms, 160 k-points): from 25 s (bands at 36 k-points) to 4.2 min (bands at 394 k-points) on 16 vCPUs, summing to 85 min.", "BoltzTraP2, band interpolation and Boltzmann transport, 6 runs (24 atoms): from 5 s (10 bands, 36 irreducible k-points) to 89 s (11 bands, 2,905 irreducible k-points) on 4 vCPUs (Intel Xeon), summing to 2.2 min.", "BoltzTraP2, band interpolation and Boltzmann transport (24 atoms, 11 bands, 7,469 irreducible k-points): 5.1 min on 32 vCPUs (AMD EPYC).", "Together these used 26 vCPU-hours."]}}